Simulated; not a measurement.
{"formula": "Na2CeUTe4", "space_group": "P2/m", "property": "band gap", "method": {"name": "HSE06, without phonons or spin–orbit coupling", "program": "dft", "known_error": "We have no test on such magnets, and in our tests on four magnetic dioxides of actinides HSE06 missed the measured gap by 0.3 eV on average."}, "notes": ["Whether the gap is direct is judged in the zone of the magnetic cell, which is 4 times as large as the crystal's primitive cell and folds its bands.", "Spin–orbit coupling, which is left out, splits a partly filled f shell, and may change this gap markedly.", "The remaining notes are on the crystal's structure and ground state.", "r²SCAN leaves the 4f electron of trivalent Ce at the Fermi level, which can make an insulator a metal. A partly filled 4f shell has several states in r²SCAN, and a calculation can end in one that is up to 0.1 eV per atom above the lowest.", "A partly filled 5f shell has several states in r²SCAN, and a calculation can end in one that is up to 0.1 eV per atom above the lowest, with another gap and another ranking of the magnetic orders.", "The ground state's moments on uranium are the spins alone, without the orbital moments that spin–orbit coupling brings. The real moments on uranium, and their order, may be quite different, or they may vanish.", "r²SCAN+rVV10 can choose the wrong magnetic order, or give one to a crystal that really has none."], "caution": "The crystal's structure or ground state is in some doubt; see the notes after the results.", "structure": {"cell": {"a": 7.877, "b": 4.554, "c": 7.864, "beta": 109.48}, "sites": [["Na", "1a", 0, 0, 0], ["Na", "1e", 0.5, 0.5, 0], ["Ce", "1f", 0, 0.5, 0.5], ["U", "1g", 0.5, 0, 0.5], ["Te", "2m", 0.25, 0, 0.744], ["Te", "2n", 0.2539, 0.5, 0.2571]], "relaxed_in": "r²SCAN+rVV10", "starting_structure": "a calculated one from the Alexandria database"}, "values": {"band_gap_eV": 1.31, "gap_type": "indirect, but nearly direct", "least_direct_gap_eV": 1.33, "band_gap_with_spin_orbit_eV": null}, "ground_state": {"method": "r²SCAN+rVV10", "program": "dft", "energy_above_hull_meV_per_atom": 0, "band_gap_eV": 0.55, "band_gap_with_spin_orbit_eV": 0.38, "magnetic_order": "antiferromagnetic"}, "notes_on_the_results": {"notes": ["HSE06 with spin–orbit coupling isn't set up here for magnets. The change that the coupling makes in r²SCAN+rVV10 would leave a gap of 1.14 eV, but what it does to this partly filled shell there needn't hold in HSE06.", "The remaining notes are on the crystal's structure and ground state.", "The ground state's band edges weren't searched for again with spin–orbit coupling, so its gap with that may be too wide."]}, "run_times": {"this_property": ["HSE06 single point with band energies, with its SCF unconverged, 2 runs (32 atoms, 4 k-points, bands at 4 k-points, spin-polarised): 5.0 to 6.7 min each on 32 vCPUs (Intel Xeon).", "PBEsol+U single point, with its SCF unconverged, 2 runs (32 atoms, 3 k-points, spin-polarised): 7.8 to 13 min each on 16 vCPUs (Intel Xeon).", "PBEsol+U single point (32 atoms, 3 k-points, spin-polarised): 11 min on 16 vCPUs (Intel Xeon).", "PBEsol+U single point (32 atoms, 3 k-points, spin-polarised): 45 s on 4 vCPUs (AMD EPYC).", "PBEsol+U search for the lowest filling of the orbitals (32 atoms, 3 k-points, spin-polarised, light settings): 12 min on 4 vCPUs (AMD EPYC).", "HSE06 single point with band energies (32 atoms, 4 k-points, bands at 4 k-points, spin-polarised): 48 min on 32 vCPUs (Intel Xeon).", "Together these used 41 vCPU-hours."]}}